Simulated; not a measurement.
{"formula": "CaNb4O11", "space_group": "P6_322", "property": "large polarons", "method": {"name": "r²SCAN, by Fröhlich's model and Feynman's solution of it, from the band masses, the Born charges and the vibrations at Γ", "program": "dft", "known_error": "In our tests on six simple semiconductors and halides, the electrons' coupling lay within 20% of the value that follows from measurements in five (listed by Devreese, arXiv:cond-mat/0004497) and was half of it in CuCl (whose measured phonon we took from memory), and holes, edges of d or f bands and compounds of Pb, Bi or Po weren't tested."}, "notes": ["Masses are in electron masses, at the polar phonons' energy from each band edge, and α is the Fröhlich coupling. The model leaves out short-range forces, which can trap a carrier whatever its α.", "Here k is in the reciprocal vectors of the cell that is given.", "The remaining notes are on the crystal's structure and ground state.", "In a wide-gap oxide of Ti, V, Nb, Ta, Mo or W, the gap in r²SCAN is typically 0 to 15% below the measured edge of absorption, by our tests."], "caution": "Some of these results are doubtful; see the notes after them.", "structure": {"cell": {"a": 6.235, "c": 12.281}, "sites": [["Ca", "2c", "1/3", "2/3", 0.25], ["Nb", "2d", "1/3", "2/3", 0.75], ["Nb", "6g", 0.6426, 0, 0], ["O", "4f", "1/3", "2/3", 0.0345], ["O", "6g", 0.2436, 0, 0], ["O", "12i", 0.0546, 0.4368, 0.6553]], "relaxed_in": "r²SCAN", "starting_structure": "a guess, made by putting other elements into another crystal's structure, and relaxing or resizing it with learned potentials"}, "values": {"electron_frohlich_coupling": null, "electron_polaron_binding_meV": null, "electron_polaron_mass_m_e": null, "hole_frohlich_coupling": 3.66, "hole_polaron_binding_meV": 313, "hole_polaron_mass_m_e": 9.2, "mean_longitudinal_polar_phonon_meV": 81}, "ground_state": {"method": "r²SCAN", "program": "dft", "energy_above_hull_meV_per_atom": 2, "magnetic_order": "none"}, "notes_on_the_results": {"notes": ["ε∞ is 5.51 and ε₀ is 160, and 1/ε∞ − 1/ε₀, as a mean over directions, is 0.173. The longitudinal polar modes that screen most lie between 38 and 109 meV.", "Electrons, at a point near k = (0.32, 0.32, 0.2): the conductivity mass is 4.1, and α uses ⟨√m⟩² = 4.9. Summed over the polar modes, α is 5.14, and with a mean phonon of 80 meV the length √(ħ/2mω) is 3.1 Å. The polaron is bound by 442 meV, and its mass is 25. With the band's anisotropy, the coupling adds to the polaron's mass, to first order, as α = 6.96 would in a round band. By direction and band, the masses run from about 0.97 to 14 or more, so one mass stands for them only roughly. The polaron's mass is unsure, since at so strong a coupling it rises steeply with any error in α, and the carrier may trap itself. The conductivity mass and the polaron's mass are unsure, since they depend on how the band is interpolated and averaged between the calculated directions. None of these numbers for the electrons counts as a value, since in some directions their band turns back short of the energy at which its mass is fitted, so that the fitted masses jump from one direction to the next.", "Holes, at A: the conductivity mass is 3.3, and α uses ⟨√m⟩² = 2.5, over 2 bands. Summed over the polar modes, α is 3.66, and with a mean phonon of 81 meV the length √(ħ/2mω) is 4.3 Å. The polaron is bound by 313 meV, and its mass is 9.2. With the band's anisotropy, the coupling adds to the polaron's mass, to first order, as α = 4.33 would in a round band. The bands' mixing, which is left out, would make the polaron heavier. By direction and band, the masses run from about 1.6 to 5.2 or more, so one mass stands for them only roughly. So heavy a carrier, with so short a length, may really be a small polaron, which this model doesn't describe.", "Each band within 0.12 eV of an edge is calculated out to 0.4 Å⁻¹ from it, and interpolated smoothly between the calculated directions. The conductivity mass is from the carriers' mean squared speed in those bands, by Boltzmann's weights. Their kT is set to two fifths of the phonons' energy, so that a parabolic band's current would be carried at that energy.", "For the coupling and the range of masses, a band is taken as a parabola in each direction, which understates α and the polaron's mass where it flattens further out. Where it doesn't reach the phonons' energy, the parabola is fitted where it comes nearest to that, and is rough. In the coupling, a split-off band counts by its Boltzmann factor at 300 K, or is left out if it's over 0.04 eV away and flat in some direction. A polaron's mass is the conductivity mass times the factor that Feynman's whole solution gives for the ellipsoid that best fits its band.", "In this method a strain lowers the structure's energy, so it is mechanically unstable, and these values are for it undistorted."]}, "run_times": {"this_property": ["r²SCAN DFPT Γ-point phonons, permittivity and Born charges with their ground state (32 atoms, 32 k-points, further k-points of its own for the field's response): 65 s on 16 vCPUs (AMD EPYC).", "r²SCAN DFPT Γ-point phonons with their ground state (32 atoms, 108 k-points): 3.1 min on 16 vCPUs (AMD EPYC).", "r²SCAN single point with band energies, 2 runs (32 atoms, 32 k-points): 26 s (bands at 42 k-points) and 1.8 min (bands at 197 k-points) on 16 vCPUs (Intel Xeon).", "r²SCAN single point with band energies (32 atoms, 32 k-points, bands at 1 k-point): 22 s on 4 vCPUs (Intel Xeon).", "r²SCAN single point with band energies (32 atoms, 32 k-points, bands at 169 k-points): 3.1 min on 4 vCPUs (Intel Xeon).", "Together these used 1.9 vCPU-hours."]}}